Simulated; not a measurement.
{"formula": "YMnCoGe2", "space_group": "I-4m2", "property": "orbital make-up of the electronic states", "method": {"name": "r²SCAN, with Löwdin's projections of the states", "program": "our DFT code", "known_error": "In our tests on 61 crystals, our DFT code and VASP agreed within 0.05 eV on a centre and 1 point on a share nine times in ten, but another choice of orbitals often changes a share by 10 to 60% of itself, and typically moves a centre by 0.1 eV, or by 0.3 for an early metal's d and 0.7 for a metal's p."}, "notes": ["Our DFT code projects the states on free atoms' orbitals, made orthogonal by Löwdin's method, and our own script averages over energy, so counts and shares are approximate.", "A shell's centre is the mean energy of the middle 80% of its filled states, over all its element's atoms, and its marks are the means around their 10% and 90% points. Its count includes its share of the bonds, so a formally empty shell has one too.", "Energies are from the Fermi level, and states are counted down to −12 eV, or −17 for Y 4d, Ge 4s and Ge 4p. A shell may have gaps between its marks, so its centre is a mean and needn't be a level. Weight in a distant band can pull a mark far out, and the centre too.", "Densities of states are of both spins, and are converged to about 5%, except beside narrow peaks and in dips. Those at the Fermi level are averaged over about 0.1 eV, so beside a steep edge they take in its tail.", "The rest of the states lies in shells that aren't named, such as most elements' outer s, or in no orbital, as between the atoms. Most metals' empty p shells aren't projected on, so their neighbours' counts and shares take in part of that weight.", "The d shell of Y is wide enough to take in part of the neighbours' states, so its weight in the filled states and at the Fermi level can be too high.", "The remaining notes are on the crystal's structure and ground state.", "r²SCAN puts the magnetic metals Cr, Fe and Co too low in energy beside many of their compounds, so one that has been made can seem unstable, most of all where that element is among its competing phases.", "r²SCAN can give a metal moments that are too large, or that the real one lacks, and can choose the wrong order."], "values": {"filled_shells": {"Y 4d": {"electrons_per_atom": 2.2, "centre_eV": -2.77, "lower_mark_eV": -8.3, "upper_mark_eV": -0.4}, "Mn 3d": {"electrons_per_atom": 5.7, "centre_eV": -3.11, "lower_mark_eV": -4.7, "upper_mark_eV": -1.1}, "Co 3d": {"electrons_per_atom": 7.9, "centre_eV": -2.05, "lower_mark_eV": -3.7, "upper_mark_eV": -0.8}, "Ge 4s": {"electrons_per_atom": 1.4, "centre_eV": -9.5, "lower_mark_eV": -11.0, "upper_mark_eV": -5.3}, "Ge 4p": {"electrons_per_atom": 3.2, "centre_eV": -3.52, "lower_mark_eV": -6.2, "upper_mark_eV": -1.3}}, "states_at_the_fermi_level_per_eV_per_atom": 0.12, "mean_states_per_eV_per_atom_in_ranges_from_the_fermi_level": {"−1.5 to 0 eV": 0.7, "−0.3 to 0 eV": 0.31, "0 to 0.3 eV": 0.33, "0 to 1.5 eV": 0.66}, "shares_at_the_fermi_level_percent": {"Mn 3d": 31, "Co 3d": 25, "Y 4d": 22, "Ge 4p": 16, "Ge 4s": 2, "the rest": 6}, "states_at_the_fermi_level_per_eV_per_atom_of_its_element": {"Y 4d": 0.13, "Mn 3d": 0.18, "Co 3d": 0.15, "Ge 4s": 0.005, "Ge 4p": 0.047}}, "structure": {"cell": {"a": 3.995, "c": 10.511}, "sites": [["Y", "2a", 0, 0, 0], ["Mn", "2c", 0, 0.5, 0.25], ["Co", "2d", 0, 0.5, 0.75], ["Ge", "4e", 0, 0, 0.3799]], "relaxed_in": "r²SCAN", "starting_structure": "a calculated one from the Alexandria database"}, "ground_state": {"method": "r²SCAN", "program": "our DFT code", "energy_above_hull_meV_per_atom": 12, "magnetic_order": "antiferromagnetic"}, "notes_on_the_results": {"notes": ["Within 1.5 eV of the Fermi level the density of states, per eV and atom and averaged over about 0.1 eV, is highest (1.25) at −1.10 eV. Within 1.5 eV of the Fermi level it is lowest (0.12) at +0.05 eV."]}, "run_times": {"this_property": ["Our DFT code, r²SCAN single point with density of states (10 atoms, 324 k-points, 2,023-point k-mesh for the density of states, spin-polarised): 37 s on 16 vCPUs (AMD EPYC)."]}}